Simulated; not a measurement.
{"formula": "AgCrSnS4", "space_group": "Imma", "property": "magnetic ordering temperature, exchange couplings and magnons", "method": {"name": "r²SCAN fit to collinear orders' energies, with a classical Monte Carlo", "program": "The DFT code and UppASD 6.0.2", "known_error": "On insulators in our tests, it came within a quarter of the measured ordering temperature for 8 of 17, and was mostly too high."}, "notes": ["The couplings are from the energies of collinear orders, with the relaxed crystal held. 13 runs were made, in cells of up to 28 atoms. The k-meshes have 32 to 64 points.", "The magnons are from linear spin-wave theory without anisotropy.", "The Curie–Weiss temperature is much rougher than an ordering temperature, and can have the wrong sign where couplings compete.", "A coupling's neighbours are the number of such pairs that an atom of its first site has, on average.", "With the same couplings, quantum spins S would have mean-field and Curie–Weiss temperatures (S + 1)/S times as large as these classical ones.", "For Cr, Mn, Fe and Ni, r²SCAN's couplings are about 1.2 to 2.2 times too strong (judging by Alaei et al., arXiv:2504.15764). Classical spins order too low, which partly hides that in the temperature.", "The values leave out spin–orbit coupling.", "The remaining notes are on the crystal's structure and ground state.", "r²SCAN can choose the wrong magnetic order, or give one to a crystal that really has none."], "caution": "Some of these results are doubtful; see the notes after them.", "values": {"neel_temperature_K": 101, "mean_field_temperature_K": 154, "curie_weiss_temperature_K": 18, "model_keeps_the_order": true, "magnon_bandwidth_meV": 45, "fastest_magnon_speed_km_per_s": 9.3, "slowest_magnon_speed_km_per_s": 6.4, "mean_spins_with_what_they_induce_μB": {"Cr": 3.0}, "chief_couplings": [{"pair": "Cr–Cr", "distance_Å": 3.65, "neighbours": 2, "spins": "parallel", "J_meV": 12.5}, {"pair": "Cr–Cr", "distance_Å": 6.44, "neighbours": 4, "spins": "opposed", "J_meV": -3.6}, {"pair": "Cr–Cr", "distance_Å": 7.31, "neighbours": 2, "spins": "parallel", "J_meV": -1.4}, {"pair": "Cr–Cr", "distance_Å": 7.4, "neighbours": 4, "spins": "opposed", "J_meV": -0.8}]}, "structure": {"cell": {"a": 7.307, "b": 7.547, "c": 10.439}, "sites": [["Ag", "4e", 0, 0.25, 0.6419], ["Cr", "4c", 0.25, 0.25, 0.25], ["Sn", "4a", 0, 0, 0], ["S", "8h", 0, 0.0354, 0.2434], ["S", "8i", 0.2403, 0.25, 0.0166]], "relaxed_in": "r²SCAN", "starting_structure": "a calculated one from the Materials Project"}, "ground_state": {"method": "r²SCAN", "program": "dft", "energy_above_hull_meV_per_atom": 0, "magnetic_order": "antiferromagnetic"}, "notes_on_the_results": {"notes": ["They are fitted to E = −Σ J e·e over pairs of unit vectors, so a positive J favours parallel spins. There are 5 couplings, out to 7.4 Å, which take in those of longer bonds. Of the couplings, 1 is too small to tell from none, and taken as none. The fit misses the energies by 0.50 meV per spin, where those energies span 40 meV per spin. So large a misfit could hide weak couplings that matter, so the results are rough.", "All of one atom's couplings add up to: Cr +39.8 meV. In such a sum each counts as positive where it favours this order. In the model, parallel spins lie 18 meV per spin above this order, with the structure held.", "In the model this order is stable against every small turn, so no spiral, canting or other order lies lower.", "The remaining notes are on the crystal's structure and ground state.", "Without a U, the gap in r²SCAN of a compound with moments on an open d shell can be several times too narrow."]}, "run_times": {"this_property": ["r²SCAN single point, 11 runs (28 atoms, spin-polarised): from 15 s to 30 s (both of those: 32 k-points) on 16 vCPUs (AMD EPYC), summing to 3.6 min.", "r²SCAN single point, 2 runs (14 atoms, 4×4×4 k-mesh, spin-polarised): 22 to 24 s each on 4 vCPUs (AMD EPYC).", "UppASD, classical Heisenberg Monte Carlo temperature scan with the model's ground state and spin waves (4 spins and 24 couplings per cell, supercells of some thousands of spins): 13 s on 16 vCPUs (Intel Xeon).", "Together these used 64 vCPU-minutes."]}}